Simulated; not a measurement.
{"formula": "Cs2NiAs2", "space_group": "Cmcm", "property": "relaxed structure and formation energy", "method": {"name": "r²SCAN+rVV10", "program": "dft"}, "notes": ["A learned potential took the relaxation's first steps, and DFT finished it. No distortion of lower symmetry was looked for, except any that an order of spins or orbitals brings, so the crystal may be unstable against one.", "The hull is built from a list of measured and predicted phases of these elements, in the same method. Most of those were relaxed by a learned potential and then loosely by DFT, which in a few left the potential's cell as it was.", "In our tests the cohesive energies of 22 transition metals missed by 0.4 eV per atom on average, and a compound carries its elements' errors in proportion.", "A label such as Cs1 counts that element's sites, in the structure's order.", "The formation energy is relative to bcc Cs, ferromagnetic fcc Ni and grey As.", "Our list of phases has no other structure of this formula, so none was compared.", "The relaxed crystal is itself among the listed phases, one from the Materials Project."], "caution": "Some of these results are doubtful; see the notes after them.", "values": {"formation_energy_eV_per_atom": -0.561, "energy_above_hull_meV_per_atom": 0, "cohesive_energy_eV_per_atom": 3.08, "band_gap_eV": 0.54, "gap_is_direct": false, "least_direct_gap_eV": 0.74, "density_g_per_cm3": 5.05, "volume_Å3_per_atom": 31.17, "magnetic_order": "none", "dimensions_of_bonding": 3, "is_polar": false, "nearest_neighbours_Å": {"Ni–As": 2.34, "Cs–Ni": 3.37, "Cs–As": 3.59}, "neighbours": {"Cs1": "2 Ni at 3.37 Å, 6 As (4 at 3.69 and 2 at 3.72 Å) and 4 Cs (2 at 3.90 and 2 at 4.12 Å) [2 more As at 4.47 Å]", "Cs2": "6 As (2 at 3.59 and 4 at 3.85 Å), 6 Cs (2 at 3.90, 2 at 4.12 and 2 at 4.15 Å) and 4 Ni at 4.12 Å", "Ni": "4 As at 2.34 Å, 2 Ni at 3.05 Å and 2 Cs at 3.37 Å", "As": "2 Ni at 2.34 Å, 1 As at 2.41 Å and 6 Cs at 3.59 to 3.85 Å"}, "lowest_mixture_of_other_formulas": [{"formula": "Cs5As4", "space_group": "C2/m", "share_of_atoms": 0.6, "formation_energy_eV_per_atom": -0.624, "structure_is_by_analogy": true}, {"formula": "CsNi2As2", "space_group": "C2/m", "share_of_atoms": 0.333, "formation_energy_eV_per_atom": -0.476, "structure_is_from": "OQMD"}, {"formula": "Ni", "share_of_atoms": 0.067}], "energy_above_that_mixture_meV_per_atom": -28}, "structure": {"cell": {"a": 7.119, "b": 14.368, "c": 6.095}, "sites": [["Cs", "4c", 0, 0.2089, 0.25], ["Cs", "4c", 0, 0.598, 0.25], ["Ni", "4a", 0, 0, 0], ["As", "8g", 0.1693, 0.909, 0.25]], "relaxed_in": "r²SCAN+rVV10", "before_relaxation": {"source": "a calculated one from the Materials Project", "space_group": "Cmcm", "cell": {"a": 7.22, "b": 14.687, "c": 6.124}, "sites": [["Cs", "4c", 0, 0.2084, 0.25], ["Cs", "4c", 0, 0.594, 0.25], ["Ni", "4a", 0, 0, 0], ["As", "8g", 0.1671, 0.9105, 0.25]]}}, "notes_on_the_results": {"notes": ["With a gap as narrow as this crystal's, r²SCAN+rVV10 can put the wrong valley lowest, as it does in Ge.", "Through its 4 As, Ni shares edges with 2 Ni. That count leaves out Cs.", "No moments survive from a start with parallel spins.", "The band gap is indirect, from Γ to a point near k = (0.59, 0.01, 0.31). The least direct gap lies at a point near k = (0.57, 0.02, 0.02). Here k is in the reciprocal axes of the conventional cell.", "At its size, the gap in r²SCAN+rVV10 is typically 20 to 40% too narrow, by our tests, and can be under half the real one."], "on_the_method": {"known_error": "On compounds with a large volume per atom in our tests, it missed measured formation enthalpies by 0.06 eV per atom and volumes by 1.7% on average. Its competing phases and elements may have used any of our builds. Put on one zero, their energies agreed within 0.13 meV per atom in nine of ten, but about one magnetic run in fifty ended in another state."}}, "run_times": {"relaxation_and_ground_state": ["r²SCAN+rVV10 single point, 2 runs (10 atoms): 14 s (36 k-points, spin-polarised) and 16 s (128 k-points) on 4 vCPUs (AMD EPYC).", "r²SCAN+rVV10 relaxation (10 atoms, 75 k-points, 6 steps): 11 s on 16 vCPUs (AMD EPYC).", "r²SCAN+rVV10 single point with band energies, 3 runs (10 atoms, 96 k-points): from 8 s (bands at 34 k-points) to 14 s (bands at 92 k-points) on 16 vCPUs (AMD EPYC), summing to 30 s.", "Together these used 13 vCPU-minutes."]}}